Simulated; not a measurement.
{"formula": "Na3RuBr7", "space_group": "Cm", "property": "refractive index and optical absorption", "method": {"name": "r²SCAN+rVV10 by independent particles, moved to HSE06's gap, without excitons, local fields, phonons or spin–orbit coupling", "program": "dft", "known_error": "We have no test on magnets, and in our tests on 54 other crystals with direct gaps over 1.2 eV, it missed the refractive index measured below the gap by 3% on average."}, "notes": ["The onsets share the error of HSE06's gap. In our one test on a magnet of a 4d or 5d metal HSE06's gap was about 2 eV wider than the measured one, and in 44 magnetic insulators of 3d metals it missed by 0.7 eV on average.", "The remaining notes are on the crystal's structure and ground state.", "Without a U, the gap in r²SCAN+rVV10 of a compound with moments on an open d shell can be several times too narrow.", "r²SCAN+rVV10 can choose the wrong magnetic order, or give one to a crystal that really has none."], "caution": "Some of these results are doubtful; see the notes after them.", "structure": {"cell": {"a": 11.297, "b": 8.773, "c": 7.05, "beta": 94.24}, "sites": [["Na", "2a", 0, 0, 0], ["Na", "4b", 0.1708, 0.2741, 0.4686], ["Ru", "2a", 0.6631, 0, 0.969], ["Br", "2a", 0.0635, 0, 0.3889], ["Br", "2a", 0.5308, 0, 0.2392], ["Br", "2a", 0.8004, 0, 0.6973], ["Br", "4b", 0.035, 0.302, 0.801], ["Br", "4b", 0.2894, 0.2971, 0.1206]], "relaxed_in": "r²SCAN+rVV10", "starting_structure": "a calculated one from the Alexandria database"}, "values": {"refractive_index_at_long_wavelengths": 2.0, "electronic_permittivity": 4.0, "refractive_index_at_589_nm": 2.24, "refractive_index_at_589_nm_by_polarisation": {"at 37° from a": 2.13, "along b": 2.26, "at 42° from c": 2.32}, "birefringence_at_long_wavelengths": 0.114, "birefringence_at_589_nm": 0.198, "abbe_number": null, "onset_of_direct_absorption_at_1_per_μm_eV": 1.72, "onset_above_band_gap_eV": 0.16, "onset_of_direct_absorption_at_10_per_μm_eV": 1.78, "direct_absorption_at_589_nm_per_μm": 0.068, "efficiency_of_an_ideal_solar_cell_0.5_μm_thick_by_direct_absorption_percent": 19.3}, "ground_state": {"method": "r²SCAN+rVV10", "program": "dft", "energy_above_hull_meV_per_atom": 76, "magnetic_order": "antiferromagnetic", "kind_of_order_is_decided_in_this_method": false}, "notes_on_the_results": {"notes": ["Every transition is moved up by 1.18 eV, which makes the least direct gap 1.64 eV, as in HSE06. The band gap in HSE06 is 1.57 eV, and without phonons nothing is absorbed between the two.", "The transition across r²SCAN+rVV10's least direct gap is forbidden or nearly so: its Kane energy 2|p|²/m is under 0.01 eV. No transition at that point up to 3.0 eV higher has a mean Kane energy of 1 eV.", "Some polarisation reaches 1 per μm at 1.72 eV, but from 1.92 to 2.14 eV none does, and only at 2.22 eV do they all. The first polarisation lies along a and the last at 28° from a, 28° apart. In between, the strongest absorption falls back to 0.00 per μm, at 2.06 eV.", "Up to 9 eV, the mean ε₂, smoothed by 0.1 eV, has 5 peaks, of which the lowest in energy and the most prominent are 1.2 at 1.8 eV, 2.9 at 2.6 eV, 3.3 at 4.7 eV and 3.7 at 6.3 eV.", "Light of 589 nm lies above the direct gap, so the index there is the real part of a complex one, which we haven't tested and which can change fast with the wavelength. The mean index rises by 0.3254 from 656 to 486 nm, for an Abbe number of 3.8, which doesn't count, since the crystal absorbs at or near those wavelengths.", "Sunlight (AM1.5G) offers 26.7 mA/cm² above the band gap of 1.57 eV, of which a film 500 nm thick on a mirror, with no reflection at its front, absorbs 16.7 by direct transitions. With only the radiative loss of a perfect absorber with that gap, a film's efficiency would be 19.3%. That is as uncertain as the absorption near the edge.", "The shift exceeds the gap that it corrects, so the strength of the absorption near the edge is uncertain. Where that absorption is strong, the index is uncertain too, even at long wavelengths. In a magnet one shift for all transitions is crude, and those within an ion's own shell, which colour many such crystals, are missing.", "A weaker band lies below the main absorption, and the onset at 1 per μm may be either's.", "The remaining notes are on the crystal's structure and ground state.", "The magnetic order is undecided, since the lowest states are too close to rank with confidence. The spins lie 7.0 Å or more apart and hardly couple, so they would be paramagnetic at all but the lowest temperatures.", "The gap depends on the order: in r²SCAN+rVV10 and on the same k-points, another state, with a net moment of 2.0 μB per formula unit, has a gap that is 0.12 eV narrower.", "The ground state leaves out spin–orbit coupling, which is strong on Ru, and can change or remove the moments, and with them the order and any gap."]}, "run_times": {"this_property": ["HSE06 single point with band energies (22 atoms, 16 k-points, bands at 3 k-points, spin-polarised): 2.5 min on 32 vCPUs (Intel Xeon).", "r²SCAN+rVV10 single point with independent-particle optics (22 atoms, 60 k-points, 223 bands, k·p interpolation between the k-points, spin-polarised): 3.8 min on 16 vCPUs (Intel Xeon).", "r²SCAN+rVV10 single point with independent-particle optics (22 atoms, 60 k-points, 1 k-point for the optics, 39 empty bands, spin-polarised): 99 s on 16 vCPUs (Intel Xeon).", "Together these used 2.8 vCPU-hours."]}}